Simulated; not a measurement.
{"molecule": "Ir(Me-amd)(C2H4)2", "what": "The cross section and rate for the ionisation of (N,N'-dimethylacetamidinato)bis(ethylene)iridium by electrons, with its polarisability, in the gas", "formula": "C8H17IrN2", "ligands": {"Me-amd": "N,N'-dimethylacetamidinato", "C2H4": "ethylene"}, "about": "Each species is calculated as one molecule in vacuum, in its lowest form found. Molecules are chosen to fill series, and some have never been made.", "series": ["The ions of Ir(C2H4)2X, in the gas", "The ions of Ir(Me-amd)(C2H4)ₙ, in the gas"], "method": {"structure": "The lowest form found of the neutral, a singlet, from starts that the learned potential OrbMol-v2 proposed. It was relaxed in ωB97X-D3(BJ), in PySCF.", "cross_section": "The binary-encounter-Bethe (BEB) model of Kim and Rudd (Phys. Rev. A 50, 3954), a formula with no fitted constant, on the binding and kinetic energies of Hartree–Fock orbitals from PySCF 2.15.1. Those are in def2-TZVP. The level with the largest share (93%) of the orbital that ωB97X-D3(BJ)'s ion lacks is moved to ωB97M-V's vertical ionisation energy, as is any that lies above that, and the others keep Hartree–Fock's energies, which are often too deep. The rates depend strongly on those levels, so they're rougher than the peak. It's the total over all the ions that a collision gives, but leaves out excitation followed by autoionisation. Orbitals of like energies are listed together. Atoms beyond Ne have that basis uncontracted, and SBKJC core potentials, after Huo and Kim (Chem. Phys. Lett. 319, 576). Ionisation from those cores is left out.", "on_G₀W₀'s_levels": "The same sum, on ωB97X-D3(BJ)'s orbitals in that basis, with their binding energies from PySCF's G₀W₀ (density-fitted, by analytic continuation), and with no level moved. Each estimates a band of the photoelectron spectrum, without spin–orbit coupling, though beyond about 20 eV a real band often breaks up into satellites. Levels that DFT puts deeper than 40 eV only keep DFT's energies, and are marked so. A level's make-up is Löwdin's, in the free atoms' orbitals.", "dipole_and_polarisability": "ωB97M-V without its VV10 term, in PySCF, with all electrons in x2c-TZVPPall and diffuse functions. The polarisability is the electronic part alone, from the dipole in small static fields."}, "checks_against_measurements": ["On 1 measured peak cross section of a transition metal's compound, BEB on Hartree–Fock's levels is off by 0.30 Å² (2.0%), but that is too few to judge. BEB on G₀W₀'s levels is off by 9.7%.", "The rates, and the cross sections away from the peak, aren't checked.", "On 23 measured first photoelectron bands of transition metals' compounds (mostly closed shells), G₀W₀ is off by a mean of 0.25 eV (2.6%) and at most 0.7 eV, which passes the limit of 5% that was set beforehand. Their deeper levels aren't checked.", "On 16 measured polarisabilities (of hydrides, halides, three metallocenes and OsO4), ωB97M-V is off by a mean of 0.31 Å³ (3.6%), which passes the limit of 6% that was set beforehand, as do its trends. It had no case like this one, so this counts as unchecked."], "vertical_ionisation_energy_eV": {"ωB97M-V": 6.88, "PBE0-D3(BJ)": 6.81, "r²SCAN-D4": 6.75, "B2GP-PLYP-D3(BJ)": 7.1}, "Hartree–Fock_orbitals_[binding_eV,kinetic_eV,electrons]": [[8.3, 48.6, 2], [8.6, 53.7, 2, "moved to the ionisation energy"], [9.1, 47.0, 2], [9.7, 56.0, 2], [10.1, 43.1, 2], [10.5, 39.7, 2], [11.1, 41.9, 2], [12.7, 35.9, 2], [13.0, 35.1, 6], [13.7, 27.2, 2], [14.7, 37.6, 2], [15.2, 32.8, 2], [15.5, 28.5, 4], [15.8, 32.1, 4], [16.1, 27.6, 4], [17.4, 26.1, 4], [18.1, 33.9, 4], [19.5, 41.4, 2], [21.2, 34.4, 2], [21.6, 32.7, 2], [24.0, 41.6, 2], [26.2, 37.7, 2], [27.4, 39.2, 4], [27.9, 37.1, 2], [31.4, 50.1, 2], [34.6, 49.0, 2], [65.3, 60.0, 6], [112.8, 45.7, 2], [305.9, 436.0, 16], [422.8, 601.9, 4]], "BEB_cross_section_Å²": {"8 eV": 0.248, "10 eV": 1.1, "12 eV": 2.7, "15 eV": 5.71, "20 eV": 12.1, "30 eV": 21.8, "50 eV": 29.9, "70 eV": 31.6, "100 eV": 30.8, "200 eV": 24.6, "500 eV": 14.5, "1000 eV": 8.79}, "its_peak": {"eV": 74, "Å²": 31.6}, "BEB_rate_coefficient_for_Maxwellian_electrons_m³_per_s": {"kT = 2 eV": {"value": 1.5e-15, "with_the_methods'_highest_and_lowest_ionisation_energies": [1.4e-15, 1.6e-15]}, "kT = 3 eV": {"value": 9.1e-15, "with_the_methods'_highest_and_lowest_ionisation_energies": [8.8e-15, 9.3e-15]}, "kT = 5 eV": {"value": 4.8e-14, "with_the_methods'_highest_and_lowest_ionisation_energies": [4.8e-14, 4.9e-14]}, "kT = 10 eV": {"value": 2.3e-13, "with_the_methods'_highest_and_lowest_ionisation_energies": [2.3e-13, 2.3e-13]}}, "on_G₀W₀'s_levels": {"G₀W₀_levels_[binding_eV,kinetic_eV,electrons,make-up]": [[6.9, 52.9, 2, "69% Ir 5d"], [7.5, 50.3, 2, "54% N 2p, 25% Ir 5d"], [7.6, 56.3, 2, "82% Ir 5d"], [8.3, 47.8, 2, "55% Ir 5d, 32% C 2p"], [9.0, 45.3, 2, "45% Ir 5d, 25% C 2p"], [9.7, 39.6, 2, "63% C 2p"], [9.9, 43.9, 2, "46% C 2p, 28% N 2p"], [11.6, 34.4, 2, "56% C 2p"], [11.8, 41.7, 2, "36% C 2p, 28% N 2p"], [12.0, 32.1, 4, "49% C 2p, 33% H 1s"], [12.6, 28.6, 2, "49% C 2p, 42% H 1s"], [13.6, 37.2, 2, "56% C 2p, 24% H 1s"], [14.3, 33.3, 6, "58% C 2p, 26% H 1s"], [14.6, 28.5, 6, "59% C 2p, 31% H 1s"], [14.8, 29.7, 2, "57% C 2p, 26% H 1s"], [15.8, 26.2, 4, "58% C 2p, 21% H 1s"], [16.4, 34.4, 4, "47% C 2p, 25% N 2p"], [17.4, 41.9, 2, "36% C 2p"], [18.7, 35.4, 2, "36% C 2s, 35% H 1s"], [19.1, 33.6, 2, "36% C 2s, 35% H 1s"], [21.2, 43.2, 2, "31% C 2s, 30% H 1s"], [23.2, 39.7, 4, "50% C 2s, 23% H 1s"], [23.9, 38.9, 4, "55% C 2s, 23% H 1s"], [26.6, 50.8, 2, "44% N 2s, 24% C 2p"], [29.2, 49.8, 2, "41% N 2s, 33% C 2s"], [58.5, 60.5, 6, "98% Ir 5p", "DFT's"], [101.6, 46.8, 2, "96% Ir 5s", "DFT's"], [279.9, 435.5, 16, "99% C 1s", "DFT's"], [391.9, 601.4, 4, "100% N 1s", "DFT's"]], "BEB_cross_section_Å²": {"8 eV": 0.395, "10 eV": 2.03, "12 eV": 4.22, "15 eV": 8.38, "20 eV": 16.3, "30 eV": 27.3, "50 eV": 35.7, "70 eV": 37.1, "100 eV": 35.8, "200 eV": 28.1, "500 eV": 16.4, "1000 eV": 9.89}, "its_peak": {"eV": 70, "Å²": 37.1}, "BEB_rate_coefficient_for_Maxwellian_electrons_m³_per_s": {"kT = 2 eV": 2.4e-15, "kT = 3 eV": 1.4e-14, "kT = 5 eV": 6.7e-14, "kT = 10 eV": 2.9e-13}, "agreement": "Its first level, at 6.94 eV, is 1% below ωB97M-V's vertical ionisation energy without its spin–orbit shift. Its peak is 17% above that on Hartree–Fock's levels, and its rate at kT = 3 eV is 49% above theirs."}, "in_ωB97M-V": {"dipole_moment_D": 3.29, "mean_polarisability_Å³": 22.7}, "atoms_in_ωB97X-D3(BJ)_Å": "Ir 0.000 0.000 0.000; C -1.495 -0.137 -2.925; N -1.453 0.066 -1.495; C -2.084 1.058 -0.870; C -3.049 2.017 -1.505; N -1.704 1.123 0.407; C -2.100 2.192 1.292; H -2.512 -0.385 -3.277; H -0.848 -0.989 -3.177; H -1.133 0.737 -3.498; H -2.566 3.000 -1.625; H -3.926 2.157 -0.858; H -3.382 1.667 -2.490; H -3.197 2.242 1.413; H -1.749 3.186 0.956; H -1.671 2.006 2.287; C 0.985 -1.734 -0.647; C 1.693 -0.588 -1.089; H 1.393 -2.361 0.152; H 0.331 -2.275 -1.343; H 1.611 -0.257 -2.132; H 2.651 -0.332 -0.621; C 1.270 0.905 1.397; C 0.803 -0.331 1.913; H 2.312 1.006 1.074; H 0.823 1.845 1.745; H -0.002 -0.350 2.658; H 1.491 -1.181 1.983", "run_times": ["ωB97X-D3(BJ) relaxations of a neutral species, with its vibrations, and its single points in four functionals and with spin–orbit coupling, and its ions at that structure, its Hartree–Fock orbitals and its dipole in small fields, in PySCF (28 atoms): 1,846 s on 16 vCPUs (AMD EPYC).", "ωB97X-D3(BJ) single points of a neutral and its cation, with the neutral's Hartree–Fock orbitals and G0W0 levels, in PySCF (28 atoms): 232 s on 16 vCPUs (AMD EPYC)."]}